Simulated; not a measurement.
{"formula": "Na2MgTeS4", "space_group": "Imma", "property": "electric field gradients and quadrupole couplings", "method": {"name": "r²SCAN", "program": "dft", "known_error": "In our tests on 74 crystals, 83 quadrupole couplings of various elements lay typically 10% from the measured ones, and within 25% four times in five, though small ones can be far off."}, "notes": ["The gradients are for atoms at rest. Vzz is the tensor's principal value of largest size. A coupling is the size of eQVzz/h, for the isotope's tabulated quadrupole moment Q (Stone, IAEA, INDC(NDS)-0833, 2021). A site's number counts its element's sites in the structure's order.", "Spin–orbit coupling is left out, which can move the gradients at and beside Te. In our tests it moved some heavy elements' by next to nothing, and Bi's in Bi₂Se₃ by over half."], "caution": "The crystal's structure or ground state is in some doubt; see the notes after the results.", "values": {"sites": {"Na1": {"Vzz_1e21_V_per_m2": 0.21, "asymmetry": 0.45, "Vzz_axis": "towards a neighbouring S", "isotope": "23Na", "quadrupole_coupling_size_MHz": 0.522, "highest_NQR_line_MHz": 0.27}, "Na2": {"Vzz_1e21_V_per_m2": -0.21, "asymmetry": 0.43, "Vzz_axis": "towards a neighbouring S", "isotope": "23Na", "quadrupole_coupling_size_MHz": 0.52, "highest_NQR_line_MHz": 0.268}, "Mg": {"Vzz_1e21_V_per_m2": 0.57, "asymmetry": 0.67, "isotope": "25Mg", "quadrupole_coupling_size_MHz": 2.73, "highest_NQR_line_MHz": 0.762}, "Te": {"Vzz_1e21_V_per_m2": -11.5, "asymmetry": 0.11}, "S1": {"Vzz_1e21_V_per_m2": -11.3, "asymmetry": 0.14, "isotope": "33S", "quadrupole_coupling_size_MHz": 19.0, "highest_NQR_line_MHz": 9.53}, "S2": {"Vzz_1e21_V_per_m2": 11.1, "asymmetry": 0.21, "isotope": "33S", "quadrupole_coupling_size_MHz": 18.6, "highest_NQR_line_MHz": 9.39}}}, "structure": {"cell": {"a": 7.773, "b": 7.804, "c": 11.004}, "sites": [["Na", "4a", 0, 0, 0], ["Na", "4c", 0.25, 0.25, 0.25], ["Mg", "4b", 0, 0, 0.5], ["Te", "4d", 0.25, 0.25, 0.75], ["S", "8h", 0, 0.0128, 0.7418], ["S", "8i", 0.2297, 0.25, 0.5088]], "relaxed_in": "r²SCAN", "starting_structure": "a calculated one from the Alexandria database"}, "ground_state": {"method": "r²SCAN", "program": "dft", "energy_above_hull_meV_per_atom": 74, "magnetic_order": "none"}, "notes_on_the_results": {"notes": ["The remaining notes are on the crystal's structure and ground state.", "Without spin–orbit coupling, a narrow gap in r²SCAN of a compound of Sb, Te, Hg or Tl can be too wide as well as too narrow."]}, "run_times": {"this_property": ["r²SCAN single point with electric field gradients (16 atoms, 5×5×5 k-mesh): 27 s on 4 vCPUs (Intel Xeon)."]}}